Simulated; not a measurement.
{"formula": "V2Co2GaSb", "space_group": "I-42d", "property": "relaxed structure and formation energy", "method": {"name": "r²SCAN", "program": "dft", "known_error": "On alloys and other crystals with few anions or none in our tests, it missed measured formation enthalpies by 0.05 eV per atom and volumes by 1.5% on average. Its competing phases and elements may have used one too. Put on one zero, their energies agreed within 0.13 meV per atom in nine of ten, but about one magnetic run in fifty ended in another state."}, "notes": ["A learned potential took the relaxation's first steps, and DFT finished it. No distortion of lower symmetry was looked for, except any that an order of spins or orbitals brings, so the crystal may be unstable against one.", "The values with spin–orbit coupling rest on a further run, with no atom moved. All the others leave it out.", "The hull is built from a list of measured and predicted phases of these elements, in the same method. Most of those were relaxed by a learned potential and then loosely by DFT, which in a few left the potential's cell as it was.", "In our tests the cohesive energies of 22 transition metals missed by 0.4 eV per atom on average, and a compound carries its elements' errors in proportion.", "Our list of phases has no other structure of this formula, so none was compared.", "r²SCAN puts the magnetic metals Cr, Fe and Co too low in energy beside many of their compounds, so one that has been made can seem unstable, most of all where that element is among its competing phases. In our tests, the formation energies of CoSb, Co₂P, Zr₂Co, HfCo₂, FeGe, FeSi and Cr₃Si lay about 0.1 to 0.2 eV per atom above measured ones, but those of Pt's alloys with Cr or Fe (CrPt₃, FePt, FePt₃ and Fe₃Pt) lay about as far below.", "In an intermetallic compound, boride, carbide or silicide of a transition metal, the gap in r²SCAN can be too wide as well as too narrow."], "structure": {"cell": {"a": 5.632, "c": 11.236}, "sites": [["V", "8c", 0, 0, 0.2418], ["Co", "8d", 0.2421, 0.25, 0.125], ["Ga", "4a", 0, 0, 0], ["Sb", "4b", 0, 0, 0.5]], "relaxed_in": "r²SCAN", "before_relaxation": {"source": "a calculated one from the Open Quantum Materials Database", "space_group": "I-42d", "cell": {"a": 5.666, "c": 11.301}, "sites": [["V", "8c", 0, 0, 0.2419], ["Co", "8d", 0.2413, 0.25, 0.125], ["Ga", "4a", 0, 0, 0], ["Sb", "4b", 0, 0, 0.5]]}}, "values": {"formation_energy_eV_per_atom": -0.222, "energy_above_hull_meV_per_atom": 82, "cohesive_energy_eV_per_atom": 4.25, "band_gap_eV": 0.75, "gap_is_direct": true, "least_direct_gap_eV": 0.75, "density_g_per_cm3": 7.66, "volume_Å3_per_atom": 14.85, "magnetic_order": "none", "formation_energy_with_spin_orbit_eV_per_atom": -0.221, "band_gap_with_spin_orbit_eV": 0.72, "least_direct_gap_with_spin_orbit_eV": 0.72, "dimensions_of_bonding": 3, "is_polar": false, "nearest_neighbours_Å": {"V–Co": 2.36, "Co–Ga": 2.41, "Co–Sb": 2.46}, "neighbours": {"V": "4 Co (2 at 2.36 and 2 at 2.52 Å), 3 Ga (1 at 2.72 and 2 at 2.82 Å) and 3 Sb (2 at 2.82 and 1 at 2.90 Å)", "Co": "4 V (2 at 2.36 and 2 at 2.52 Å), 2 Ga at 2.41 Å and 2 Sb at 2.46 Å", "Ga": "4 Co at 2.41 Å and 6 V (2 at 2.72 and 4 at 2.82 Å)", "Sb": "4 Co at 2.46 Å and 6 V (4 at 2.82 and 2 at 2.90 Å)"}, "shortest_distances_of_other_pairs_Å": {"V–V": 3.85, "Co–Co": 3.92, "Ga–Ga": 3.98, "Ga–Sb": 3.98, "Sb–Sb": 3.98}, "lowest_mixture_of_other_formulas": [{"formula": "Co2VGa", "space_group": "Fm-3m", "share_of_atoms": 0.667, "formation_energy_eV_per_atom": -0.318, "structure_is_from": "the Materials Project"}, {"formula": "VSb", "space_group": "Cmcm", "share_of_atoms": 0.333, "formation_energy_eV_per_atom": -0.275, "structure_is_from": "the Materials Project"}], "energy_above_that_mixture_meV_per_atom": 82}, "notes_on_the_results": {"notes": ["The formation energy is relative to bcc V, ferromagnetic fcc Co (lower in r²SCAN than its usual form), α-Ga and rhombohedral Sb.", "No moments survive from a start with parallel spins.", "The band gap is direct, at Γ."]}, "run_times": {"relaxation_and_ground_state": ["The learned potential PET-OMat, first guess at the structure, which DFT may not use (12 atoms): 8 s on 4 vCPUs (AMD EPYC).", "r²SCAN single point, 4 runs (12 atoms): from 10 s (75 k-points) to 31 s (75 k-points, spin-polarised) on 4 vCPUs (AMD EPYC), summing to 90 s.", "r²SCAN relaxation (12 atoms, 5×5×5 k-mesh, 6 steps): 21 s on 4 vCPUs (AMD EPYC).", "r²SCAN single point with band energies, 2 runs (12 atoms, 147 k-points): 19 s (bands at 3 k-points) and 31 s (bands at 70 k-points) on 4 vCPUs (AMD EPYC).", "r²SCAN+SOC single point with band energies (12 atoms, 75 k-points, bands at 8 k-points): 20 s on 16 vCPUs (AMD EPYC).", "Together these used 17 vCPU-minutes."]}}